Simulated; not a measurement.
{"material": "amorphous Hf₀.₆Ti₀.₄O₂ on Si", "family": "amorphous insulators on silicon, germanium and other cubic channels", "design": {"channel": "Si", "host": "Hf", "guest": "Ti", "share": 0.4, "nitrogen": 0}, "what": "one cell of amorphous Hf₀.₆Ti₀.₄O₂", "formula": "Hf21Ti14O70", "method": "Quenched from the melt with the learned potential PET-MAD, which also gave the vibrations, and relaxed with its cell in r²SCAN (our DFT code). The gap with vibrations is from one snapshot, so its difference from the gap at rest is noisy. A gap is at Γ. It passes over one filled level for every 20 anions, and up to as many empty ones that are spread over fewer than ten atoms. The optical permittivity is from r²SCAN in VASP.", "check_against_measurements": {"summary": "This method failed its check, against internal photoemission from one group on 12 channels and photoemission from seven groups on silicon. Between channels, a change in the insulator's conduction edge over the channel's valence edge was 0.68 eV off (root mean square), where 0.5 was allowed and predicting no change gives 0.70. A change of insulator was 0.69 eV off for electrons, against 0.64, and 0.87 for holes, against 0.92. Without silica, both were about twice as far off as predicting no change. Against internal photoemission, the conduction edges of insulators other than silica lay 0.5 eV too low on silicon, on average, and 0.5 eV too high on germanium. Barriers for holes were 0.7 eV too high on average, and Al₂O₃'s and HfO₂'s on silicon 0.9 to 2.3 eV too high. Nine of the alloy channels weren't compared, SiGe among them. The channel's gap, which the barrier for electrons subtracts, is unchecked, as are the density, the permittivity and the bonds.", "properties": {}}, "caveats": ["By our own rule, a cell is partly crystallised if its cations' strongest Bragg peak is over half a perfect crystal's. Glassy ones have 0.15 to 0.4 of it, and some lie between.", "The hybrid's gaps of these glasses can miss those of real films by about 2 eV either way. Silica's is 9.9 eV against a measured 8.9 (Afanas'ev and Stesmans, 2000)."], "quench_ps": 14.1, "partly_crystallised": false, "density_g_cm3": 6.932, "optical_permittivity_zz": 4.482, "gap_ev": {"r2scan": 3.72, "hse06": 4.968, "dielectric_dependent_pbe0": 5.472, "dielectric_dependent_pbe0_with_vibrations": 5.33}, "cations": {"Hf": {"anions_around": 6.524, "median_bond_angstrom": 2.101}, "Ti": {"anions_around": 5.143, "median_bond_angstrom": 1.913}}, "largest_force_left_ev_angstrom": 0.021, "structure_from_learned_potential": {"lattice_angstrom": [[11.05, 0.0, 0.0], [0.0, 11.05, 0.0], [0.0, 0.0, 11.05]], "sites_fractional": [["Hf", 0.0834, 0.1571, 0.0292], ["O", 0.893, 0.4835, 0.3099], ["O", 0.848, 0.9414, 0.0455], ["Hf", 0.7024, 0.1984, 0.3661], ["O", 0.7115, 0.5105, 0.1403], ["O", 0.3372, 0.3255, 0.4805], ["O", 0.1314, 0.9918, 0.0967], ["O", 0.1836, 0.9934, 0.6113], ["O", 0.2222, 0.473, 0.0664], ["O", 0.7651, 0.7623, 0.2432], ["O", 0.0988, 0.2559, 0.1805], ["O", 0.8871, 0.2445, 0.4003], ["O", 0.7143, 0.9045, 0.7292], ["O", 0.2894, 0.0314, 0.8341], ["Ti", 0.7957, 0.7845, 0.0721], ["Hf", 0.3108, 0.8923, 0.5347], ["Ti", 0.4228, 0.1825, 0.4104], ["O", 0.6604, 0.5708, 0.8856], ["Hf", 0.6984, 0.2413, 0.8072], ["Ti", 0.6029, 0.3807, 0.0911], ["O", 0.7569, 0.0493, 0.26], ["Hf", 0.3943, 0.2035, 0.8376], ["Hf", 0.4786, 0.4599, 0.4211], ["O", 0.4915, 0.8677, 0.9033], ["O", 0.5349, 0.1432, 0.2893], ["O", 0.678, 0.0623, 0.4839], ["O", 0.2929, 0.2018, 0.6838], ["Ti", 0.7568, 0.5929, 0.2884], ["O", 0.0228, 0.0671, 0.8618], ["O", 0.6443, 0.8367, 0.5178], ["O", 0.3153, 0.1445, 0.2826], ["O", 0.583, 0.2165, 0.0685], ["Hf", 0.3738, 0.5186, 0.1451], ["Hf", 0.6257, 0.7477, 0.8426], ["O", 0.5475, 0.8603, 0.2762], ["Ti", 0.2605, 0.365, 0.629], ["O", 0.2207, 0.5355, 0.6345], ["O", 0.7103, 0.6567, 0.6814], ["O", 0.8161, 0.2332, 0.6672], ["Ti", 0.1101, 0.4411, 0.9573], ["Hf", 0.0716, 0.7144, 0.7545], ["O", 0.9539, 0.8673, 0.6889], ["Hf", 0.0325, 0.9519, 0.4948], ["Hf", 0.6984, 0.9021, 0.3549], ["Ti", 0.803, 0.5129, 0.683], ["Ti", 0.9577, 0.5608, 0.4588], ["O", 0.7401, 0.3465, 0.9634], ["Hf", 0.8096, 0.7847, 0.5941], ["O", 0.5797, 0.0047, 0.0828], ["O", 0.4957, 0.399, 0.2268], ["Ti", 0.3458, 0.8781, 0.829], ["Ti", 0.3501, 0.6352, 0.6443], ["Hf", 0.5203, 0.4775, 0.7951], ["Hf", 0.2321, 0.7002, 0.3408], ["O", 0.336, 0.5385, 0.331], ["O", 0.27, 0.8023, 0.962], ["O", 0.095, 0.0256, 0.3467], ["O", 0.2421, 0.7723, 0.7132], ["O", 0.7496, 0.2787, 0.2045], ["O", 0.3554, 0.1885, 0.0148], ["O", 0.9922, 0.1036, 0.5947], ["O", 0.4386, 0.8845, 0.6714], ["O", 0.4606, 0.5077, 0.6017], ["O", 0.8933, 0.6572, 0.0701], ["O", 0.869, 0.8926, 0.4527], ["O", 0.3483, 0.3883, 0.7803], ["O", 0.1402, 0.8051, 0.4805], ["O", 0.4886, 0.4768, 0.0087], ["Ti", 0.2283, 0.0053, 0.2524], ["O", 0.5385, 0.309, 0.8638], ["O", 0.1338, 0.2804, 0.8984], ["O", 0.9686, 0.4257, 0.0532], ["O", 0.5535, 0.1252, 0.7437], ["O", 0.358, 0.7127, 0.4985], ["O", 0.1055, 0.5749, 0.8637], ["O", 0.8287, 0.661, 0.4407], ["O", 0.9138, 0.1803, 0.0785], ["O", 0.4246, 0.0484, 0.5053], ["O", 0.6704, 0.4106, 0.7046], ["O", 0.6264, 0.5532, 0.373], ["O", 0.6327, 0.7522, 0.0364], ["O", 0.3817, 0.6943, 0.1644], ["O", 0.951, 0.6436, 0.6297], ["Hf", 0.8764, 0.944, 0.8527], ["Hf", 0.1288, 0.1283, 0.7216], ["O", 0.3006, 0.888, 0.3463], ["O", 0.7653, 0.0939, 0.8923], ["O", 0.5639, 0.2958, 0.4481], ["O", 0.1018, 0.5855, 0.3953], ["Hf", 0.4841, 0.8389, 0.1132], ["O", 0.8932, 0.4339, 0.5559], ["Hf", 0.7397, 0.1101, 0.0842], ["Hf", 0.9353, 0.3215, 0.2101], ["Ti", 0.4533, 0.115, 0.1319], ["Hf", 0.8153, 0.5169, 0.9782], ["O", 0.3586, 0.9722, 0.1303], ["O", 0.1419, 0.7576, 0.189], ["O", 0.4548, 0.6542, 0.7844], ["O", 0.0972, 0.3026, 0.6322], ["Hf", 0.5838, 0.9892, 0.622], ["O", 0.0335, 0.8188, 0.9046], ["O", 0.8021, 0.7757, 0.8895], ["Ti", 0.9334, 0.2619, 0.563], ["Ti", 0.134, 0.8299, 0.0423], ["O", 0.8887, 0.4852, 0.8131]]}, "structure_after_r2scan": {"lattice_angstrom": [[10.911, 0.279, 0.279], [0.279, 11.331, -0.206], [0.279, -0.206, 10.749]], "sites_fractional": [["Hf", 0.0945, 0.1372, 0.022], ["O", 0.8988, 0.475, 0.3051], ["O", 0.8464, 0.9351, 0.0418], ["Hf", 0.695, 0.1958, 0.3709], ["O", 0.7286, 0.4997, 0.1387], ["O", 0.3248, 0.3479, 0.4836], ["O", 0.1281, 0.9808, 0.1036], ["O", 0.1882, 0.9948, 0.6108], ["O", 0.24, 0.4684, 0.0654], ["O", 0.7616, 0.7546, 0.2383], ["O", 0.1008, 0.2298, 0.1856], ["O", 0.879, 0.2405, 0.3935], ["O", 0.7114, 0.9023, 0.7285], ["O", 0.2849, 0.043, 0.8386], ["Ti", 0.7943, 0.7789, 0.0601], ["Hf", 0.3196, 0.89, 0.53], ["Ti", 0.4026, 0.1859, 0.435], ["O", 0.693, 0.5772, 0.8718], ["Hf", 0.6807, 0.2374, 0.8045], ["Ti", 0.6243, 0.374, 0.0961], ["O", 0.7498, 0.0501, 0.2559], ["Hf", 0.3706, 0.2179, 0.8426], ["Hf", 0.4765, 0.46, 0.4268], ["O", 0.4902, 0.8803, 0.9049], ["O", 0.5106, 0.1582, 0.2899], ["O", 0.6704, 0.062, 0.4828], ["O", 0.2978, 0.2139, 0.6675], ["Ti", 0.7587, 0.5916, 0.2885], ["O", 0.028, 0.0561, 0.8556], ["O", 0.6435, 0.8393, 0.5126], ["O", 0.2763, 0.1429, 0.3496], ["O", 0.593, 0.2172, 0.0388], ["Hf", 0.3864, 0.5237, 0.1446], ["Hf", 0.6295, 0.7578, 0.836], ["O", 0.5454, 0.8753, 0.2739], ["Ti", 0.2384, 0.3767, 0.6376], ["O", 0.212, 0.5606, 0.649], ["O", 0.6998, 0.6621, 0.6689], ["O", 0.787, 0.2217, 0.644], ["Ti", 0.1496, 0.434, 0.939], ["Hf", 0.0811, 0.6953, 0.7481], ["O", 0.9583, 0.8621, 0.6793], ["Hf", 0.0278, 0.9466, 0.5101], ["Hf", 0.7003, 0.9033, 0.3496], ["Ti", 0.8023, 0.5212, 0.6951], ["Ti", 0.9587, 0.5504, 0.4543], ["O", 0.7387, 0.3517, 0.9449], ["Hf", 0.8095, 0.7818, 0.5888], ["O", 0.5845, 0.0077, 0.0762], ["O", 0.5021, 0.4003, 0.2258], ["Ti", 0.3427, 0.8887, 0.835], ["Ti", 0.3564, 0.6433, 0.6529], ["Hf", 0.541, 0.4949, 0.8101], ["Hf", 0.2305, 0.7012, 0.339], ["O", 0.3379, 0.5415, 0.3316], ["O", 0.282, 0.8142, 0.9807], ["O", 0.0717, 0.0111, 0.3484], ["O", 0.2452, 0.7771, 0.7271], ["O", 0.7416, 0.2742, 0.2007], ["O", 0.3538, 0.2018, 0.0261], ["O", 0.9942, 0.1124, 0.5971], ["O", 0.4392, 0.8816, 0.6744], ["O", 0.4564, 0.5041, 0.6178], ["O", 0.8959, 0.6517, 0.0548], ["O", 0.8706, 0.8875, 0.4504], ["O", 0.2853, 0.4004, 0.8093], ["O", 0.1474, 0.8033, 0.489], ["O", 0.5144, 0.4821, 0.0066], ["Ti", 0.2165, 0.0139, 0.2664], ["O", 0.5102, 0.3243, 0.8298], ["O", 0.1538, 0.2489, 0.8894], ["O", 0.989, 0.4052, 0.0438], ["O", 0.5425, 0.1201, 0.7589], ["O", 0.3693, 0.7093, 0.5013], ["O", 0.1066, 0.5754, 0.8798], ["O", 0.8328, 0.6579, 0.434], ["O", 0.9184, 0.1738, 0.0693], ["O", 0.4277, 0.0408, 0.5111], ["O", 0.6817, 0.4132, 0.7052], ["O", 0.6251, 0.5522, 0.3745], ["O", 0.6281, 0.7559, 0.0329], ["O", 0.3871, 0.6974, 0.1705], ["O", 0.9462, 0.6393, 0.6297], ["Hf", 0.8834, 0.941, 0.847], ["Hf", 0.131, 0.1364, 0.7197], ["O", 0.2951, 0.8868, 0.3386], ["O", 0.7724, 0.0945, 0.8793], ["O", 0.5566, 0.2991, 0.458], ["O", 0.1043, 0.5862, 0.3981], ["Hf", 0.4719, 0.8482, 0.1156], ["O", 0.8888, 0.43, 0.5549], ["Hf", 0.7458, 0.104, 0.0762], ["Hf", 0.9382, 0.3103, 0.2031], ["Ti", 0.4647, 0.1229, 0.1243], ["Hf", 0.8449, 0.5003, 0.9751], ["O", 0.3588, 0.999, 0.1398], ["O", 0.1341, 0.7433, 0.1896], ["O", 0.4619, 0.6616, 0.7965], ["O", 0.0872, 0.311, 0.6368], ["Hf", 0.5776, 0.9902, 0.6258], ["O", 0.0417, 0.8124, 0.9012], ["O", 0.8088, 0.7768, 0.8774], ["Ti", 0.9192, 0.2614, 0.5584], ["Ti", 0.1291, 0.8231, 0.0474], ["O", 0.9121, 0.4739, 0.8012]]}, "run_times": ["r²SCAN and HSE06 on the channel's crystal in our DFT code (8 atoms): 26 s on 16 vCPUs (Intel Xeon).", "melt, quench and vibrations of the glass with PET-MAD, 6 runs (105 atoms): 1,919 to 3,175 s each on 4 vCPUs (AMD EPYC).", "r²SCAN relaxation of the glass in our DFT code, 6 runs (105 atoms): 136 to 359 s each on 16 vCPUs (AMD EPYC).", "levels of the glass in our DFT code, once with HSE06 and twice with dielectric-dependent PBE0, 6 runs (105 atoms): 445 to 846 s each on 16 vCPUs (AMD EPYC, Intel Xeon).", "melt and quench of the insulator on the channel with PET-MAD, 10 runs (215 atoms): 458 to 1,498 s each on 16 vCPUs (AMD EPYC, Intel Xeon).", "r²SCAN relaxation of the stack in our DFT code, 10 runs (215 atoms): 150 to 654 s each on 16 vCPUs (AMD EPYC, Intel Xeon)."]}